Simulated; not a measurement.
{"formula": "C20H15NO3", "space_group": "P-1", "property": "effective masses", "method": {"name": "r²SCAN+rVV10 without spin–orbit coupling or phonons, as the bare bands' conductivity masses, averaged over each edge's carriers at 300 K", "program": "The DFT code and BoltzTraP2 26.3.1"}, "notes": ["A carrier's mass is the harmonic mean over directions.", "The distance to the next band is the least at one k-point, among the states within 0.1 eV of the edge.", "A density-of-states mass gives the effective density of states at 300 K, and can lie under the conductivity mass where a band isn't parabolic.", "Values are capped at 50 mₑ. A heavier mass is only rough, and the interpolation's noise can make it far too light.", "Coordinates of k are in the reciprocal axes of the conventional cell.", "The remaining notes are on the crystal's structure and ground state.", "In a crystal of molecules, the gap in r²SCAN+rVV10 was typically 35 to 45% narrower than by G₀W₀ in our tests."], "caution": "Some of these results are doubtful; see the notes after them.", "values": {"electron_mass_mₑ": 14, "electron_masses_by_direction_mₑ": {"along a": 4.7, "at 7° from [01−1]": "over 50", "at 24° from b": "over 50"}, "electron_density_of_states_mass_mₑ": 10, "effective_density_of_conduction_states_at_300_K_per_cm3": 8e+20, "conduction_bottom_at": "zone-boundary point k = (0.5, 0.5, 0.5)", "distance_to_the_next_conduction_band_eV": 0.13, "hole_mass_mₑ": 8.8, "hole_masses_by_direction_mₑ": {"at 20° from [1−10]": 4.9, "at 4° from [110]": 7.2, "normal to the ab plane": "over 50"}, "hole_density_of_states_mass_mₑ": 8.3, "effective_density_of_valence_states_at_300_K_per_cm3": 6e+20, "valence_top_at": "zone-boundary point k = (0, 0.5, 0)", "distance_to_the_next_valence_band_eV": 0.17}, "structure": {"cell": {"a": 6.837, "b": 9.074, "c": 12.739, "alpha": 73.58, "beta": 76.69, "gamma": 78.61}, "sites": [["C", "2i", 0.0408, 0.1793, 0.3244], ["C", "2i", 0.0373, 0.7443, 0.501], ["C", "2i", 0.0858, 0.8165, 0.5732], ["C", "2i", 0.1402, 0.3228, 0.4674], ["C", "2i", 0.1869, 0.4764, 0.8339], ["C", "2i", 0.2196, 0.2461, 0.2935], ["C", "2i", 0.1903, 0.4152, 0.7426], ["C", "2i", 0.2015, 0.381, 0.9371], ["C", "2i", 0.2075, 0.2585, 0.7566], ["C", "2i", 0.2207, 0.2179, 0.9545], ["C", "2i", 0.2232, 0.1556, 0.8623], ["C", "2i", 0.2441, -0.005, 0.8804], ["C", "2i", 0.2582, 0.9715, 0.0732], ["C", "2i", 0.2683, 0.3175, 0.3665], ["C", "2i", 0.2611, 0.8995, 0.9857], ["C", "2i", 0.2804, 0.8755, 0.1802], ["C", "2i", 0.2702, 0.893, 0.5429], ["C", "2i", 0.2847, 0.7352, 0.0091], ["C", "2i", 0.3009, 0.7177, 0.1992], ["C", "2i", 0.3034, 0.6462, 0.1134], ["H", "2i", 0.0002, 0.1223, 0.27], ["H", "2i", 0.1352, 0.743, 0.4214], ["H", "2i", 0.1798, 0.3799, 0.5221], ["H", "2i", 0.1713, 0.6012, 0.8208], ["H", "2i", 0.1761, 0.4947, 0.6624], ["H", "2i", 0.1987, 0.4271, 1.0073], ["H", "2i", 0.2087, 0.2087, 0.6884], ["H", "2i", 0.251, 0.9445, 0.8116], ["H", "2i", 0.2837, 0.929, 0.2458], ["H", "2i", 0.2919, 0.6827, 0.9415], ["H", "2i", 0.3194, 0.6451, 0.2809], ["H", "2i", 0.2956, 0.1973, 0.1472], ["H", "2i", 0.3235, 0.5206, 0.131], ["H", "2i", 0.4086, 0.3675, 0.3421], ["H", "2i", 0.4989, 0.9473, 0.4286], ["O", "2i", 0.3148, 0.9576, 0.6057], ["O", "2i", 0.3486, 0.2448, 0.1972], ["O", "2i", 0.3816, 0.8865, 0.4448], ["N", "2i", 0.2385, 0.1264, 0.0561]], "relaxed_in": "r²SCAN+rVV10", "starting_structure": "a measured one from the Crystallography Open Database"}, "ground_state": {"method": "r²SCAN+rVV10", "program": "dft", "energy_above_hull_meV_per_atom": 175, "magnetic_order": "none"}, "notes_on_the_results": {"notes": ["Electrons, whose edge lies at the zone-boundary point k = (0.5, 0.5, 0.5): 4.70 mₑ along a, 440 at 7° from [01−1] and 890 at 24° from b, with a harmonic mean of 13.9. Their density-of-states mass, with all bands and valleys, is 10.0 mₑ. At the edge's own wavevector, the next band lies 0.22 eV higher. Among the states within 0.1 eV of the edge, that vertical distance falls to about 0.13 eV.", "Holes, whose edge lies at the zone-boundary point k = (0, 0.5, 0): 4.94 mₑ at 20° from [1−10], 7.21 at 4° from [110] and 1900 normal to the ab plane, with a harmonic mean of 8.78. Their density-of-states mass, with all bands and valleys, is 8.31 mₑ. At the edge's own wavevector, the next band lies 0.39 eV lower. Among the states within 0.1 eV of the edge, that vertical distance falls to about 0.17 eV.", "HSE06 puts the conduction bottom at zone-boundary point k = (0.5, 0, 0), so the electrons' masses may differ from these.", "HSE06 puts the valence top at zone-boundary point k = (0, 0.5, 0.5), so the holes' masses may differ from these.", "The remaining notes are on the crystal's structure and ground state.", "Its volume ends 7% smaller than in the measured structure from which it began. The calculation leaves out thermal and zero-point expansion."], "on_the_method": {"known_error": "We have no test on crystals of molecules or on bands as narrow as its electrons' and holes', whose masses depend strongly on the functional, and whose real carriers often hop as small polarons."}}, "run_times": {"this_property": ["r²SCAN+rVV10 single point with band energies, 6 runs (78 atoms, 18 k-points): from 16 s (bands at 2 k-points) to 2.2 min (bands at 320 k-points) on 16 vCPUs (Intel Xeon), summing to 8.1 min.", "BoltzTraP2, band interpolation and Boltzmann transport (78 atoms, 6 bands, 437 irreducible k-points): 5 s on 4 vCPUs (AMD EPYC).", "Together these used 2.2 vCPU-hours."]}}